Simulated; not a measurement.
{"formula": "AgPO3", "space_group": "P2_1/c", "property": "point defect", "of": {"defect": "Mn on Ag's site"}, "method": {"name": "r²SCAN supercell at one k-point, searched from several starting structures in PBEsol, corrected for its size, and set against HSE06's band edges", "program": "VASP 6.6.1, with our DFT code for the band edges and the permittivity, and pydefect 0.10.1 for the correction", "known_error": "Twenty-nine levels of Ti to Cu, nearly all in tetrahedral semiconductors, were 0.2 eV from measured ones on average, but both in gaps of over 3.5 eV were 0.8 too high; formation energies were 0.5 eV off for Schottky and Frenkel pairs, nearly all in halides, and a like calculation of neutral oxygen vacancies was 0.8 eV off."}, "notes": ["Charges from +4 to 0 were calculated, in a supercell of 80 atoms whose images lie 10.4 Å apart. There, at one mean-value k-point, away from Γ, VASP relaxed 30 defect structures with PBEsol, and then, with r²SCAN, the best at each charge that the defect held. A relaxation stops, often at its first step in the second functional, once it is predicted to gain under 4 meV more in the first or 8 meV in the second, and that gain is counted. One that runs out of steps may have up to 50 meV left. The size correction (after Kumagai and Oba) uses a static permittivity of 7.1 to 10.5 by axis.", "Only the nearest neighbours are listed, so longer bonds may be left out.", "The remaining notes are on the crystal's structure and ground state.", "A crystal with this formula and space group has been made, but this one began from another, predicted structure, and needn't have the same arrangement of atoms.", "r²SCAN puts Cu's and Ag's filled d levels too high, so such a compound's gap is typically 0.8 to 1.5 eV too narrow, and can close."], "caution": "Some of these results are doubtful; see the notes after them.", "values": {"stable_charges": null, "transition_levels": null, "formation_energy_with_fermi_level_at_valence_band_top_eV": null, "formation_energy_with_fermi_level_in_mid_gap_eV": null}, "structure": {"cell": {"a": 5.825, "b": 4.278, "c": 11.272, "beta": 109.72}, "sites": [["Ag", "4e", 0.1685, 0.139, 0.4222], ["P", "4e", 0.3563, 0.6277, 0.6709], ["O", "4e", 0.1174, 0.4928, 0.6679], ["O", "4e", 0.4335, 0.6309, 0.2868], ["O", "4e", 0.3842, 0.7256, 0.0565]], "relaxed_in": "r²SCAN", "starting_structure": "a calculated one from the Alexandria database"}, "ground_state": {"method": "r²SCAN", "program": "our DFT code", "energy_above_hull_meV_per_atom": 14, "magnetic_order": "none"}, "notes_on_the_results": {"notes": ["The band edges are HSE06's, by our DFT code, 3.8 eV apart. Aligned by the mean electrostatic potential, HSE06's valence-band top lies 0.89 eV below r²SCAN's, and its conduction-band bottom 0.42 eV above r²SCAN's, whose gap is 2.51 eV with the supercell's settings. Unless it is said below, a deep level stays put while those edges move, so its depth changes by that edge's shift.", "The defect's levels aren't settled, since at a charge of +4 the whole cell rearranged. Started from the same rearrangement, the perfect supercell gains nothing that matters in PBEsol, so the rearrangement is the defect's own, and reaches too far for this cell.", "The study goes on without counting those runs of the defect, so none of the numbers below is settled. That leaves no calculated state at a charge of +4, though one there may be stable. It may lie far lower, so any formation energy below may be far too high, and any charge beyond those that were calculated is a guess. As the Fermi level rises through the gap, the defect's charge goes from +1 to 0. (+1/0) isn't settled: at a charge of 0, a further electron may well be held like the one before it, but this method can't show by how much. It isn't known whether the defect can turn negative.", "At a charge of +1, with five unpaired electrons and 97% of the atoms' spin on one Mn, it has 4 O at 2.01 to 2.26 Å, where Ag had 3 O at 2.24 to 2.56 Å, and lies 0.5 Å off the site.", "Formation energy, not settled: 1.72 eV with the Fermi level in mid-gap (−0.19 eV at the valence-band top and 3.54 eV or less at the conduction-band bottom), under the conditions of growth that favour the defect most, with chemical potentials, counted from the elements at 0 K, of −4.08 eV for Mn and 0.00 eV for Ag, in equilibrium with elemental Ag and solid MnP₃O₉ from the Materials Project. Where the energy is below zero, the defect would form until it had moved the Fermi level.", "At a charge of +4, +2 and 0 at least one starting structure didn't settle, or rearranged the whole cell, and is left out. Where Mn has a partly filled d or f shell, its levels are less sure, since r²SCAN misplaces such a shell.", "These further numbers aren't settled. A state at a charge of +4 isn't counted, since the whole cell rearranged, and some of the charge is in a band. If it is counted, then by r²SCAN's own states, at +4, +2, +1 and 0, (+1/0) lies 0.11 eV inside the conduction band, and the uncounted state at a charge of +4 misses being stable by 4.38 eV. A carrier in a wide orbital is counted from its band edge there, and moves with it from r²SCAN to HSE06. The energy of so spread a hole depends on the cell. At its one k-point, the perfect crystal's highest filled level lies 0.16 eV below the valence-band top.", "The remaining notes are on the crystal's structure and ground state.", "The crystal's relaxation moved far from the starting structure.", "The crystal lies 14 meV per atom above another structure of this formula, a measured one (COD 2229539) in space group P2_1/c too but with its atoms arranged differently."]}, "run_times": {"this_property": ["Our DFT code, r²SCAN single point (20 atoms, 36 k-points): 13 s on 4 vCPUs (Intel Xeon).", "Our DFT code, r²SCAN single point (20 atoms, 150 k-points): 10 s on 16 vCPUs (Intel Xeon).", "Our DFT code, HSE06 single point (20 atoms, 40 k-points): 70 s on 16 vCPUs (Intel Xeon).", "Our DFT code, r²SCAN single point with band energies (20 atoms, 80 k-points, bands at 4 k-points): 25 s on 4 vCPUs (Intel Xeon).", "Our DFT code, r²SCAN DFPT Γ-point phonons, permittivity and Born charges with their ground state (20 atoms, 60 k-points, further k-points of its own for the field's response): 87 s on 16 vCPUs (Intel Xeon).", "pydefect, finite-size charge corrections, 27 runs: 1 to 3 s each on 4 vCPUs (AMD EPYC), summing to 58 s.", "Its runs, timed or not, include those on the perfect crystal, and any on an element, but not those behind its hull of competing phases."]}}